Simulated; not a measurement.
{"formula": "ZnAs", "space_group": "Pbca", "property": "relaxed structure and ground state", "method": {"name": "r²SCAN-L", "program": "VASP 6.6.1", "in_general": "The crystal is relaxed with density functional theory in VASP, a plane-wave PAW code, using r²SCAN-L, a meta-GGA functional that takes the density's Laplacian in place of the orbitals' kinetic energy, with spin. DFT starts from a learned potential's guess (PET-MAD or PET-OMat) where that lies near the starting structure, and from the starting structure too where the guess goes far. A few collinear magnetic orders are tried wherever a moment survives, and the relaxation keeps the starting symmetry unless such an order lowers it. All this is at 0 K, for perfectly ordered crystals, without zero-point energy, spin–orbit coupling, a Hubbard U or long-range dispersion forces. VASP gives the energies, forces and stresses, and our own optimiser moves the atoms and the cell, with the stress corrected for the finite cutoff. With moments it converges badly in VASP at these settings. In our tests on 16 small magnets a tenth of its runs failed, and only four crystals had a result after four or more hours on 16 CPUs. Four elements that it doesn't take here converged in it to energies that seem too low by over 0.1 eV per atom, and a compound could do the same.", "caveats": ["In our tests this functional took one or more elements, which it isn't run on, to energies that seem too low by over 0.1 eV per atom. A compound could do the same."]}, "structure": {"cell": {"a": 5.717, "b": 7.24, "c": 7.57}, "sites": [["Zn", "8c", 0.0397, 0.1153, 0.1335], ["As", "8c", 0.1364, 0.5749, 0.8987]], "relaxed_in": "r²SCAN-L", "starting_structure": "a measured one from the Crystallography Open Database", "before_relaxation": {"space_group": "Pbca", "cell": {"a": 5.673, "b": 7.275, "c": 7.557}, "sites": [["Zn", "8c", 0.0414, 0.1202, 0.1355], ["As", "8c", 0.1382, 0.5727, 0.8992]]}}, "values": {"volume_Å3_per_atom": 19.58, "density_g_per_cm3": 5.95, "formation_energy_eV_per_atom": -0.173, "band_gap_eV": 0.5, "least_direct_gap_eV": 0.88, "magnetic_order": "none"}, "measured": ["Measured at 300 K: a = 5.673 Å, b = 7.275 Å and c = 7.557 Å (Fischer et al., Inorganic Chemistry, 2014; COD 4340532). The relaxed volume is 0.5% larger. In the measured cell, the relaxed fractional coordinates put every atom within 0.04 Å of its measured place."], "notes_on_the_results": {"notes": ["Relaxed ZnAs: space group Pbca, 16 atoms in the primitive cell, 19.58 Å³ per atom, 5.95 g/cm³", "Neighbours: Zn has 4 As at 2.47 to 2.70 Å and 1 Zn at 2.66 Å [ZnAs₄, with angles of 89 to 132°]. As has 1 As at 2.44 Å and 4 Zn at 2.47 to 2.70 Å.", "Formation energy: −0.173 eV per atom, from hcp Zn (space group P6_3/mmc) and grey As (space group R-3m).", "Magnetism: no moments survive from a start with parallel spins.", "Band gap (r²SCAN-L): 0.50 eV, indirect, from a point near k = (0.43, 0, 0) to a point near k = (0.27, 0.23, 0.12). At their nearest, the two edges' k-points lie 0.28 Å⁻¹ apart. The least direct gap is 0.88 eV, at a point near k = (0.46, 0, 0). Here k is in the reciprocal axes of the conventional cell."]}, "run_times": {"this_calculation": ["VASP, r²SCAN-L single point (16 atoms, 16 k-points, spin-polarised, light settings): 7.4 min on 4 vCPUs (AMD EPYC).", "VASP, r²SCAN-L single point, 2 runs (16 atoms): 5.2 min (72 k-points) and 7.3 min (64 k-points) on 16 vCPUs (Intel Xeon).", "The learned potential PET-OMat, finite-difference Hessian to precondition DFT's relaxation (16 atoms): 13 s on 4 vCPUs (AMD EPYC).", "VASP, r²SCAN-L relaxation (16 atoms, 36 k-points, 5 steps): 16 min on 16 vCPUs (Intel Xeon).", "VASP, r²SCAN-L single point with band energies (16 atoms, 72 k-points, bands at 193 k-points): 22 min on 16 vCPUs (Intel Xeon).", "Together these used 14 vCPU-hours."]}}